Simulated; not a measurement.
{"formula": "RbPuSnI6", "space_group": "P312", "property": "band gap", "method": {"name": "HSE06, without phonons or spin–orbit coupling", "program": "dft", "known_error": "We have no test on such magnets, and in our tests on four magnetic dioxides of actinides HSE06 missed the measured gap by 0.3 eV on average."}, "notes": ["HSE06's band edges were sought on its k-mesh, at points where the ground state's bands lie at or near their edges, and where its own levels pointed to a narrower gap. So a place that symmetry doesn't fix is usually taken from those bands, and is only rough.", "Spin–orbit coupling, which is left out, splits a partly filled f shell, and may change this gap markedly.", "Coordinates of k are in the reciprocal axes of the conventional cell.", "The remaining notes are on the crystal's structure and ground state.", "A partly filled 5f shell has several states in r²SCAN, and a calculation can end in one that is up to 0.1 eV per atom above the lowest, with another gap and another ranking of the magnetic orders.", "r²SCAN puts the filled 5f levels of plutonium too high and the empty ones too low, so the real gap may be much wider than r²SCAN's, as it was by 1.5 to 2 eV in our tests of three dioxides.", "r²SCAN+rVV10 can choose the wrong magnetic order, or give one to a crystal that really has none."], "caution": "The crystal's structure or ground state is in some doubt; see the notes after the results.", "structure": {"cell": {"a": 8.08, "c": 7.541}, "sites": [["Rb", "1a", 0, 0, 0], ["Pu", "1d", "1/3", "2/3", 0.5], ["Sn", "1f", "2/3", "1/3", 0.5], ["I", "6l", 0.0058, 0.3753, 0.259]], "relaxed_in": "r²SCAN+rVV10", "starting_structure": "a calculated one from the Alexandria database"}, "values": {"band_gap_eV": 2.44, "gap_type": "direct", "valence_top_at": "near k = (0.57, −0.29, 0.19)", "conduction_bottom_at": "near k = (0.57, −0.29, 0.19)", "least_direct_gap_eV": 2.44, "band_gap_with_spin_orbit_eV": null}, "ground_state": {"method": "r²SCAN+rVV10", "program": "dft", "energy_above_hull_meV_per_atom": 36, "band_gap_eV": 1.05, "band_gap_with_spin_orbit_eV": 0.89, "magnetic_order": "ferromagnetic", "kind_of_order_is_decided_in_this_method": false}, "notes_on_the_results": {"notes": ["Both edges belong to the majority spin.", "The conduction bands are as low at A, to within 0.01 eV.", "HSE06 with spin–orbit coupling isn't set up here for magnets. The change that the coupling makes in r²SCAN+rVV10 would leave a gap of 2.28 eV, but what it does to this partly filled shell there needn't hold in HSE06.", "The remaining notes are on the crystal's structure and ground state.", "The ground state's moments on plutonium are the spins alone, without the orbital moments that spin–orbit coupling brings. The real moments on plutonium, and their order, may be quite different, or they may vanish.", "The magnetic order is undecided, since the lowest states are too close to rank with confidence.", "A distortion to a lower symmetry strains the crystal by up to 0.5% and shifts atoms by up to 0.03 Å, which is averaged out in the structure that is given."]}, "run_times": {"this_property": ["HSE06 single point with band energies (9 atoms, 3×3×3 k-mesh, bands at 7 k-points, spin-polarised): 22 min on 16 vCPUs (Intel Xeon).", "HSE06 single point with band energies (9 atoms, 3×3×3 k-mesh, bands at 7 k-points, spin-polarised): 7.8 min on 32 vCPUs (Intel Xeon).", "PBEsol+U single point, 3 runs (9 atoms, 6 k-points, spin-polarised): 24 s to 2.0 min each on 4 vCPUs (Intel Xeon), summing to 3.0 min.", "PBEsol+U search for the lowest filling of the orbitals (9 atoms, 6 k-points, spin-polarised, light settings): 2.1 min on 4 vCPUs (Intel Xeon).", "Together these used 10 vCPU-hours."]}}